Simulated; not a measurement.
{"formula": "RbCa(CO3)F", "space_group": "P-6m2", "property": "effective masses", "method": {"name": "r²SCAN without spin–orbit coupling or phonons, as the bare bands' conductivity masses, averaged over each edge's carriers at 300 K", "program": "The DFT code and BoltzTraP2 26.3.1", "known_error": "In our tests against HSE06 with spin–orbit coupling, r²SCAN's mean masses were 8% off for the electrons of 12 semiconductors and 13% off for the holes of nine, which were mostly too light."}, "notes": ["A carrier's mass is the harmonic mean over directions.", "The distance to the next band is the least at one k-point, among the states within 0.1 eV of the edge.", "Values are capped at 50 mₑ. A heavier mass is only rough, and the interpolation's noise can make it far too light.", "The remaining notes are on the crystal's structure and ground state.", "The gap in r²SCAN is typically 20 to 30% too narrow, by our tests."], "structure": {"cell": {"a": 5.136, "c": 4.582}, "sites": [["Rb", "1a", 0, 0, 0], ["Ca", "1d", "1/3", "2/3", 0.5], ["C", "1f", "2/3", "1/3", 0.5], ["O", "3k", 0.811, 0.189, 0.5], ["F", "1c", "1/3", "2/3", 0]], "relaxed_in": "r²SCAN", "starting_structure": "a calculated one from the Alexandria database"}, "values": {"electron_mass_mₑ": 0.58, "electron_masses_by_direction_mₑ": {"in the ab plane": 0.59, "along c": 0.55}, "electron_density_of_states_mass_mₑ": 0.57, "effective_density_of_conduction_states_at_300_K_per_cm3": 1.1e+19, "conduction_bottom_at": "Γ", "distance_to_the_next_conduction_band_eV": 1.59, "hole_mass_mₑ": 1.7, "hole_masses_by_direction_mₑ": {"in the ab plane": 1.1, "along c": "over 50"}, "hole_density_of_states_mass_mₑ": 4.5, "effective_density_of_valence_states_at_300_K_per_cm3": 2.4e+20, "valence_top_at": "A", "distance_to_the_next_valence_band_eV": 1.2}, "ground_state": {"method": "r²SCAN", "program": "dft", "energy_above_hull_meV_per_atom": 22, "magnetic_order": "none"}, "notes_on_the_results": {"notes": ["The valence band comes within 0.02 eV of its top at Γ too.", "Holes, whose edge lies at A: 1.11 mₑ in the ab plane and 8400 along c, with a harmonic mean of 1.67. Their band comes within 0.02 eV of that edge at Γ, where the gap counts as direct. Their density-of-states mass, with all bands and valleys, is 4.46 mₑ. At the edge's own wavevector, the next band lies 1.29 eV lower. Among the states within 0.1 eV of the edge, that vertical distance falls to about 1.20 eV.", "The remaining notes are on the crystal's structure and ground state.", "The crystal lies 22 meV per atom above another structure of this formula, a measured one (COD 4107200) in space group P-62m."]}, "run_times": {"this_property": ["r²SCAN single point with band energies, 6 runs (7 atoms, 5×5×5 k-mesh): from 5 s (bands at 1 k-point) to 18 s (bands at 320 k-points) on 4 vCPUs (Intel Xeon), summing to 74 s.", "BoltzTraP2, band interpolation and Boltzmann transport (7 atoms, 2 bands, 204 irreducible k-points): 4 s on 4 vCPUs (AMD EPYC).", "Together these used 5.2 vCPU-minutes."]}}